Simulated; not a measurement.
{"formula": "NbRh2", "space_group": "Cmmm", "property": "relaxed structure and formation energy", "method": {"name": "r²SCAN", "program": "dft", "known_error": "On alloys and other crystals with few anions or none in our tests, it missed measured formation enthalpies by 0.05 eV per atom and volumes by 1.5% on average. Its competing phases and elements may have used one too. Put on one zero, their energies agreed within 0.13 meV per atom in nine of ten, but about one magnetic run in fifty ended in another state."}, "notes": ["A learned potential took the relaxation's first steps, and DFT finished it. No distortion of lower symmetry was looked for, except any that an order of spins or orbitals brings, so the crystal may be unstable against one.", "The hull is built from a list of measured and predicted phases of these elements, in the same method. Most of those were relaxed by a learned potential and then loosely by DFT, which in a few left the potential's cell as it was.", "In our tests the cohesive energies of 22 transition metals missed by 0.4 eV per atom on average, and a compound carries its elements' errors in proportion.", "The states at the Fermi level are averaged over about 0.1 eV.", "A label such as Rh1 counts that element's sites, in the structure's order.", "The formation energy is relative to bcc Nb and fcc Rh."], "values": {"formation_energy_eV_per_atom": -0.551, "energy_above_hull_meV_per_atom": 0, "cohesive_energy_eV_per_atom": 6.32, "band_gap_eV": 0.0, "states_at_fermi_level_per_eV_per_atom": 0.57, "unenhanced_sommerfeld_coefficient_mJ_per_K2_per_mol_of_atoms": 1.34, "density_g_per_cm3": 11.08, "volume_Å3_per_atom": 14.92, "magnetic_order": "none", "dimensions_of_bonding": 3, "is_polar": false, "nearest_neighbours_Å": {"Nb–Rh": 2.66}, "neighbours": {"Nb": "10 Rh at 2.66 to 2.88 Å and 2 Nb at 3.01 Å [cuboctahedron]", "Rh1": "4 Nb at 2.69 Å and 8 Rh (4 at 2.73 and 4 at 2.77 Å) [cuboctahedron]", "Rh2": "4 Nb at 2.66 Å and 8 Rh (4 at 2.73 and 4 at 2.79 Å) [cuboctahedron]", "Rh3": "6 Nb (4 at 2.74 and 2 at 2.88 Å) and 6 Rh (2 at 2.77 and 4 at 2.79 Å) [cuboctahedron]"}, "lowest_mixture_of_other_formulas": [{"formula": "NbRh3", "space_group": "P6_3/mmc", "share_of_atoms": 0.8, "formation_energy_eV_per_atom": -0.582, "structure_is_from": "the Materials Project"}, {"formula": "Nb2Rh", "space_group": "P4_2/mnm", "share_of_atoms": 0.2, "formation_energy_eV_per_atom": -0.365, "structure_is_from": "Alexandria"}], "energy_above_that_mixture_meV_per_atom": -13}, "structure": {"cell": {"a": 3.898, "b": 11.988, "c": 3.83}, "sites": [["Nb", "4i", 0, 0.3455, 0], ["Rh", "2a", 0, 0, 0], ["Rh", "2c", 0.5, 0, 0.5], ["Rh", "4j", 0, 0.1665, 0.5]], "relaxed_in": "r²SCAN", "before_relaxation": {"source": "a calculated one from the Open Quantum Materials Database", "space_group": "Cmmm", "cell": {"a": 3.927, "b": 12.037, "c": 3.857}, "sites": [["Nb", "4i", 0, 0.3447, 0], ["Rh", "2a", 0, 0, 0], ["Rh", "2c", 0.5, 0, 0.5], ["Rh", "4j", 0, 0.1666, 0.5]]}}, "notes_on_the_results": {"notes": ["Another structure of this formula, one built by analogy with a form of TaRh₂, in space group Pnma, lies 21 meV per atom above the crystal.", "No lower state came from starting with parallel or opposed spins."]}, "run_times": {"relaxation_and_ground_state": ["The learned potential PET-MAD, first guess at the structure, which DFT may not use (6 atoms): 9 s on 4 vCPUs (AMD EPYC).", "r²SCAN single point, 11 runs: from 7 s (6 atoms, 324 k-points, light settings) to 24 s (12 atoms, 200 k-points, spin-polarised, light settings) on 4 vCPUs (AMD EPYC), summing to 2.5 min.", "r²SCAN single point (12 atoms, 200 k-points, spin-polarised, light settings): 11 s on 16 vCPUs (AMD EPYC).", "r²SCAN relaxation (6 atoms, 400 k-points, 6 steps): 17 s on 4 vCPUs (AMD EPYC).", "r²SCAN relaxation (6 atoms, 972 k-points, 3 steps): 7 s on 16 vCPUs (AMD EPYC).", "r²SCAN single point with band energies (6 atoms, 480 k-points, bands at 375 k-points): 7 s on 16 vCPUs (AMD EPYC).", "Together these used 18 vCPU-minutes."]}}